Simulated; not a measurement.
{"material": "amorphous SiO₂/largely crystalline HfO₂ with an oxide layer of 75% Ta and 25% Be", "family": "dipole layers between amorphous silica and largely crystalline hafnia", "design": {"dopant": "Ta", "codopant": "Be", "share": 25}, "added_cations_1e14_per_cm2": {"Be": 1.81, "Ta": 5.44}, "method": "Learned potentials made this structure. NEP89 quenched the two films, and PET-MAD relaxed them, and then, with every mass set to 25 u, melted the middle of the stack at 5000 K, held it at 3200 K for 4.5 ps, cooled it to 1400 K in 9 ps and then to 100 K, and relaxed it. r²SCAN at 500 eV (PAW, Γ point, dipole correction) then relaxed it for up to 12 steps, towards 0.12 eV/Å. Atoms tagged 0 stayed where the potentials put them, and those tagged 2 moved as one body. The undoped stacks' and crystalline oxides' values were calculated beforehand in the DFT code, with the same PAW files. A threshold shift is the vacuum step of a blank, which is the same stack with a layer of HfO₂, less this stack's.", "check_against_measurements": "This method missed its check: for six elements, differences between mean shifts were 0.32 V off, where 0.25 was allowed and predicting no change gives 0.44. That supports a large change's direction, and not its size. The other quantities are unchecked. No measured shift was compared for Be.", "limits": "There is no silicon channel, gate metal or fixed charge, and the layer was put at the interface by hand. The potentials have no explicit long-range electrostatics. PET-MAD's energies favour large dipoles more than r²SCAN's do, so it probably exaggerates differences between layers. The slab's free faces can set its gap. The melt's height is fixed by an assumed volume for each oxide, which the added thickness mostly repeats.", "note": "This is one small glass. Its step scatters from glass to glass by 0.6 to 1.2 V, depending on the layer, so only the mean of many is a prediction. A state's shares are as the DFT code divides it among the atoms, and another division would give other shares.", "zero_of_the_shifts": "The blank only adds HfO₂ to HfO₂, which should shift nothing, yet its vacuum step lies 0.26 ± 0.05 V from that of the stack with no layer, for an unknown cause. So the zero of these shifts is unsure by about that much, and those from the blank were mostly more negative than the measured ones. This layer's mean shift is negative from the blank and positive from the stack with no layer, so the calculation doesn't show which way it moves a threshold.", "threshold_shift_of_all_cells_V": {"mean": -0.051, "standard_error": 0.069, "cells": 128, "mean_from_the_stack_with_no_layer": 0.214}, "r2SCAN": {"vacuum_step_hafnia_less_silica_eV": -0.014, "slab_gap_eV": 3.095, "highest_filled_state_shares": {"Si": 0.0, "O": 0.94, "Hf": 0.06, "Ta": 0.0, "Be": 0.0}, "lowest_empty_state_shares": {"Si": 0.01, "O": 0.38, "Hf": 0.0, "Ta": 0.6, "Be": 0.01}, "threshold_shift_V": -0.607, "largest_force_left_eV_per_angstrom": 0.119, "dopants": {"Be": {"effective_coordination_number": 3.5, "oxygen_bond_angstrom": 1.624, "share_of_its_oxygens_on_Si": 0.5, "share_of_its_oxygens_on_Hf": 0.33}, "Ta": {"effective_coordination_number": 4.64, "oxygen_bond_angstrom": 1.901, "share_of_its_oxygens_on_Si": 0.21, "share_of_its_oxygens_on_Hf": 0.5}}, "Si_O_Si_bridges": 43, "oxygens_on_one_Si": 10, "O_O_bonds": 0}, "structure_from_the_learned_potentials": {"cell_angstrom": [10.5, 10.5, 30.0], "elements": "Si O O Si Si O O O O Si O O O Si O Si O Si O O O O Si O Si Si Si Si O O Si O O O Si Si Si Si O O O O Si O O O Si O O O O O O O O Si O O O O O O O O O Si O Si O Si O Si O O O Hf O O Hf O Hf Hf Hf O O Hf Hf O Hf O O O Hf O Hf O O O O O Hf Hf O O Hf O Hf O O O O O O Hf Hf O O Hf O O O O O Hf O Hf O O O Hf O Hf O O O Hf Hf O O Hf O O O O O O O Ta O O Ta O O O O Be O Be O O O O Ta Ta Ta O Ta O O", "tags": "0111101011101010110111000111001100110100100001010011111111011110001000012122112121212112222112111121222122111121111221221211222222122112121121211111111111111111111111111", "positions_angstrom": [[6.169, 8.598, 8.816], [0.172, 10.238, 12.242], [9.86, 3.124, 10.162], [9.214, 0.353, 11.847], [0.367, 1.806, 17.496], [3.147, 6.063, 7.057], [2.495, 4.234, 11.881], [7.966, 6.501, 6.314], [6.134, 8.172, 12.647], [7.713, 8.162, 12.356], [0.662, 2.98, 18.64], [3.481, 0.656, 8.477], [6.272, 5.732, 13.715], [1.668, 5.991, 7.747], [4.13, 9.749, 11.833], [1.436, 3.488, 6.448], [2.031, 8.702, 13.702], [0.971, 9.949, 13.644], [7.749, 8.847, 9.007], [1.445, 7.409, 11.651], [5.402, 1.071, 10.48], [3.855, 7.2, 12.365], [9.06, 3.06, 6.794], [9.16, 4.525, 7.438], [2.323, 1.757, 8.664], [9.737, 4.294, 11.276], [4.788, 0.724, 11.944], [0.728, 6.971, 10.334], [2.502, 4.258, 5.435], [5.231, 5.897, 5.657], [8.792, 7.856, 9.705], [8.134, 4.395, 11.686], [0.892, 1.212, 9.186], [1.892, 6.64, 9.227], [4.841, 8.294, 11.693], [2.239, 1.966, 14.956], [6.396, 6.218, 6.801], [2.335, 7.31, 12.946], [6.425, 4.864, 7.738], [9.197, 1.808, 7.827], [8.548, 7.727, 13.62], [5.918, 7.503, 7.656], [6.14, 3.351, 7.161], [2.119, 2.193, 7.112], [5.834, 2.175, 8.231], [3.01, 2.854, 9.698], [3.899, 4.96, 6.084], [5.35, 8.095, 10.156], [10.445, 3.09, 5.853], [4.702, 3.563, 6.412], [3.525, 9.706, 16.292], [1.916, 3.427, 14.376], [10.347, 5.638, 10.624], [3.7, 1.928, 12.125], [1.9, 5.951, 13.73], [3.543, 3.252, 11.179], [4.994, 4.075, 11.206], [9.127, 0.652, 10.254], [7.493, 2.953, 6.278], [6.097, 3.129, 13.645], [8.046, 7.275, 11.036], [10.295, 8.308, 10.085], [0.048, 4.13, 12.68], [9.209, 6.753, 8.645], [0.376, 6.528, 6.826], [5.028, 0.92, 8.895], [8.005, 9.728, 12.039], [9.854, 1.72, 9.309], [5.696, 10.062, 8.395], [9.309, 6.097, 7.196], [1.32, 4.409, 7.808], [1.56, 4.446, 13.194], [7.4, 10.106, 22.748], [5.8, 0.75, 13.221], [2.146, 2.37, 24.513], [5.65, 3.742, 23.038], [7.314, 3.428, 18.932], [9.014, 6.181, 20.784], [3.902, 6.325, 24.141], [2.056, 8.573, 20.911], [2.15, 3.74, 23.04], [7.8, 0.787, 16.602], [9.149, 8.992, 23.04], [9.267, 0.862, 20.573], [5.653, 5.18, 24.564], [7.53, 2.072, 20.428], [0.403, 7.224, 20.539], [7.398, 7.58, 22.556], [0.402, 6.327, 24.141], [0.397, 7.579, 22.556], [9.15, 7.622, 24.514], [7.409, 8.734, 19.148], [5.825, 9.993, 19.271], [5.652, 10.43, 24.563], [2.236, 4.714, 19.06], [9.303, 5.193, 17.308], [7.318, 5.981, 18.934], [9.168, 3.414, 20.835], [2.147, 7.62, 24.516], [2.335, 0.954, 20.489], [2.149, 8.991, 23.042], [7.402, 6.327, 24.14], [3.895, 7.579, 22.557], [7.58, 0.735, 18.721], [0.4, 1.078, 24.138], [0.4, 10.105, 22.75], [0.611, 1.861, 20.452], [4.121, 8.842, 18.827], [6.006, 10.025, 17.11], [1.782, 7.814, 17.082], [0.396, 2.328, 22.554], [5.66, 3.524, 20.87], [1.76, 0.81, 13.966], [8.899, 4.776, 19.26], [7.295, 7.275, 20.504], [9.15, 10.43, 24.564], [3.893, 2.328, 22.554], [5.67, 4.757, 19.1], [0.402, 4.856, 22.751], [2.151, 10.429, 24.564], [2.109, 3.46, 20.83], [5.647, 2.372, 24.509], [2.301, 6.118, 20.532], [3.782, 7.505, 20.441], [2.153, 5.179, 24.565], [3.9, 1.078, 24.139], [9.147, 2.372, 24.51], [3.9, 4.855, 22.75], [5.648, 7.621, 24.512], [9.15, 3.742, 23.038], [7.754, 10.243, 14.802], [7.401, 1.078, 24.137], [3.899, 10.104, 22.75], [3.935, 3.604, 18.907], [3.873, 1.806, 15.111], [5.649, 8.992, 23.039], [3.931, 2.138, 20.406], [7.395, 2.331, 22.553], [5.722, 0.976, 20.623], [9.242, 9.76, 19.16], [9.151, 5.18, 24.564], [9.306, 8.716, 20.927], [7.401, 4.857, 22.748], [5.592, 8.744, 20.933], [9.454, 1.913, 16.716], [1.641, 1.784, 16.457], [5.86, 4.971, 16.886], [6.411, 4.376, 12.444], [6.122, 1.691, 15.84], [10.302, 7.93, 18.687], [0.225, 6.396, 17.324], [4.442, 7.126, 15.691], [3.804, 6.348, 18.461], [5.464, 6.216, 20.541], [1.652, 5.2, 17.149], [5.458, 1.906, 14.404], [10.086, 7.199, 15.731], [7.428, 0.449, 13.41], [7.32, 7.45, 16.03], [4.363, 1.081, 18.46], [8.862, 9.578, 17.036], [8.545, 1.425, 12.818], [4.584, 0.679, 16.681], [6.062, 6.222, 15.595], [8.907, 8.607, 15.35], [10.373, 9.672, 14.76], [3.533, 7.928, 17.207], [0.31, 0.538, 18.536], [0.338, 5.556, 19.27]]}, "structure_after_r2SCAN": {"cell_angstrom": [10.5, 10.5, 30.0], "elements": "Si O O Si Si O O O O Si O O O Si O Si O Si O O O O Si O Si Si Si Si O O Si O O O Si Si Si Si O O O O Si O O O Si O O O O O O O O Si O O O O O O O O O Si O Si O Si O Si O O O Hf O O Hf O Hf Hf Hf O O Hf Hf O Hf O O O Hf O Hf O O O O O Hf Hf O O Hf O Hf O O O O O O Hf Hf O O Hf O O O O O Hf O Hf O O O Hf O Hf O O O Hf Hf O O Hf O O O O O O O Ta O O Ta O O O O Be O Be O O O O Ta Ta Ta O Ta O O", "tags": "0111101011101010110111000111001100110100100001010011111111011110001000012122112121212112222112111121222122111121111221221211222222122112121121211111111111111111111111111", "positions_angstrom": [[6.169, 8.598, 8.816], [0.23, 10.252, 12.224], [9.9, 3.134, 10.133], [9.252, 0.334, 11.856], [0.483, 1.74, 17.491], [3.147, 6.063, 7.057], [2.525, 4.222, 11.866], [7.966, 6.501, 6.314], [6.175, 8.17, 12.643], [7.76, 8.132, 12.364], [0.783, 2.914, 18.629], [3.481, 0.656, 8.477], [6.347, 5.693, 13.681], [1.668, 5.991, 7.747], [4.165, 9.743, 11.832], [1.436, 3.488, 6.448], [2.09, 8.705, 13.68], [1.026, 9.95, 13.632], [7.749, 8.847, 9.007], [1.468, 7.433, 11.641], [5.425, 1.064, 10.472], [3.881, 7.188, 12.338], [9.06, 3.06, 6.794], [9.16, 4.525, 7.438], [2.323, 1.757, 8.664], [9.78, 4.282, 11.275], [4.829, 0.713, 11.948], [0.737, 6.979, 10.342], [2.502, 4.258, 5.435], [5.231, 5.897, 5.657], [8.789, 7.852, 9.71], [8.185, 4.359, 11.666], [0.892, 1.212, 9.186], [1.892, 6.64, 9.227], [4.877, 8.289, 11.7], [2.335, 1.943, 14.946], [6.396, 6.218, 6.801], [2.366, 7.307, 12.932], [6.425, 4.864, 7.738], [9.197, 1.808, 7.827], [8.616, 7.675, 13.605], [5.918, 7.503, 7.656], [6.14, 3.351, 7.161], [2.119, 2.193, 7.112], [5.834, 2.175, 8.231], [3.027, 2.852, 9.689], [3.899, 4.96, 6.084], [5.365, 8.085, 10.153], [10.445, 3.09, 5.853], [4.702, 3.563, 6.412], [3.678, 9.61, 16.268], [2.002, 3.408, 14.366], [10.372, 5.64, 10.636], [3.731, 1.914, 12.113], [1.925, 5.942, 13.701], [3.58, 3.244, 11.174], [5.025, 4.057, 11.189], [9.134, 0.662, 10.264], [7.493, 2.953, 6.278], [6.132, 3.089, 13.626], [8.054, 7.244, 11.03], [10.293, 8.306, 10.078], [0.096, 4.096, 12.672], [9.209, 6.753, 8.645], [0.376, 6.528, 6.826], [5.028, 0.92, 8.895], [8.073, 9.684, 12.021], [9.854, 1.72, 9.309], [5.696, 10.062, 8.395], [9.309, 6.097, 7.196], [1.32, 4.409, 7.808], [1.606, 4.425, 13.191], [7.564, 9.989, 22.742], [5.855, 0.717, 13.213], [2.31, 2.254, 24.507], [5.814, 3.625, 23.032], [7.482, 3.335, 18.922], [9.182, 6.078, 20.773], [4.066, 6.209, 24.135], [2.224, 8.466, 20.896], [2.314, 3.624, 23.034], [7.904, 0.729, 16.608], [9.313, 8.876, 23.035], [9.406, 0.755, 20.575], [5.817, 5.064, 24.558], [7.676, 1.979, 20.427], [0.575, 7.139, 20.534], [7.563, 7.464, 22.55], [0.566, 6.21, 24.135], [0.561, 7.462, 22.55], [9.314, 7.505, 24.508], [7.561, 8.653, 19.139], [5.969, 9.903, 19.267], [5.816, 10.314, 24.558], [2.381, 4.617, 19.042], [9.454, 5.12, 17.29], [7.478, 5.884, 18.935], [9.341, 3.307, 20.816], [2.311, 7.504, 24.51], [2.466, 0.864, 20.498], [2.313, 8.874, 23.036], [7.566, 6.21, 24.134], [4.059, 7.462, 22.551], [7.713, 0.656, 18.718], [0.564, 0.961, 24.132], [0.564, 9.988, 22.744], [0.742, 1.776, 20.458], [4.287, 8.742, 18.813], [6.132, 9.978, 17.108], [1.923, 7.751, 17.089], [0.56, 2.212, 22.548], [5.831, 3.414, 20.858], [1.826, 0.806, 13.949], [9.071, 4.686, 19.251], [7.463, 7.179, 20.495], [9.314, 10.314, 24.558], [4.058, 2.212, 22.549], [5.836, 4.652, 19.112], [0.566, 4.74, 22.745], [2.315, 10.313, 24.559], [2.249, 3.362, 20.812], [5.811, 2.255, 24.504], [2.474, 6.009, 20.514], [3.951, 7.401, 20.438], [2.317, 5.062, 24.56], [4.064, 0.961, 24.133], [9.311, 2.255, 24.504], [4.064, 4.739, 22.745], [5.812, 7.505, 24.506], [9.314, 3.626, 23.032], [7.818, 10.171, 14.8], [7.565, 0.962, 24.131], [4.063, 9.988, 22.745], [4.088, 3.522, 18.917], [3.965, 1.765, 15.095], [5.814, 8.876, 23.034], [4.064, 2.037, 20.408], [7.56, 2.214, 22.548], [5.862, 0.879, 20.614], [9.384, 9.671, 19.151], [9.315, 5.064, 24.558], [9.467, 8.614, 20.91], [7.565, 4.741, 22.742], [5.753, 8.643, 20.917], [9.57, 1.847, 16.713], [1.757, 1.738, 16.448], [6.014, 4.866, 16.872], [6.461, 4.329, 12.426], [6.228, 1.632, 15.826], [10.44, 7.848, 18.671], [0.367, 6.332, 17.316], [4.595, 7.026, 15.702], [3.968, 6.26, 18.439], [5.624, 6.111, 20.542], [1.798, 5.139, 17.13], [5.526, 1.869, 14.422], [10.215, 7.169, 15.728], [7.48, 0.416, 13.447], [7.457, 7.361, 16.044], [4.459, 0.99, 18.461], [8.967, 9.519, 17.024], [8.579, 1.392, 12.839], [4.682, 0.606, 16.679], [6.21, 6.122, 15.594], [8.996, 8.541, 15.354], [10.429, 9.656, 14.74], [3.675, 7.829, 17.208], [0.442, 0.467, 18.514], [0.503, 5.49, 19.254]]}, "run_times": ["melt and quench of 2 cells with the learned potential PET-MAD, 64 runs (169 atoms): 2,091 to 5,476 s each on 4 vCPUs (AMD EPYC, Intel Xeon).", "r²SCAN relaxation, 128 runs (169 atoms): 141 to 1,250 s each on 16 vCPUs (AMD EPYC, Intel Xeon).", "HSE06 single point, 4 runs (169 atoms): 439 to 1,078 s each on 16 vCPUs (AMD EPYC, Intel Xeon)."]}